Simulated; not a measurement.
{"formula": "RhCu2Au", "space_group": "P4/mmm", "property": "magnetic moments under pressure", "method": {"name": "r²SCAN, from cells of slightly less and more volume with the shape and atoms relaxed, at 0 K", "program": "dft", "known_error": "In our tests of r²SCAN on three strongly magnetic metals, the net moment's fall with pressure was within 12% of the measured one in two of them, but three times too small in YFe₂, and in 29 crystals whose d ln m/d ln V was 1 or more, another meta-GGA found no magnetic order in half, and typically differed by a factor of two in the rest."}, "notes": ["The values leave out spin–orbit coupling.", "The remaining notes are on the crystal's structure and ground state.", "The magnetic orders were compared without spin–orbit coupling, which is strong on Rh, and can change which is lowest."], "caution": "The crystal's structure or ground state is in some doubt; see the notes after the results.", "structure": {"cell": {"a": 3.036, "c": 5.89}, "sites": [["Rh", "1a", 0, 0, 0], ["Cu", "2h", 0.5, 0.5, 0.2356], ["Au", "1b", 0, 0, 0.5]], "relaxed_in": "r²SCAN", "starting_structure": "a calculated one from the Alexandria database"}, "values": {"log_moment_slope_with_log_volume": 3.6, "hydrostatic_bulk_modulus_GPa": 179}, "ground_state": {"method": "r²SCAN", "program": "dft", "energy_above_hull_meV_per_atom": 70, "magnetic_order": "antiferromagnetic", "kind_of_order_is_decided_in_this_method": false}, "notes_on_the_results": {"notes": ["With 2% less and more volume (steps of 0.02 in ln V), and the shape and atoms relaxed, in the same magnetic order, the pressure changes by +3.78 and −3.38 GPa, which is a bulk modulus of 179 GPa. Each 1% of volume changes a by 0.40% and c by 0.21%.", "The integral of the spin density's size, which is 0.17 μB per atom, changes by −7.37% when squeezed and by +7.03% when stretched, so d ln m/d ln V is 3.60.", "The remaining notes are on the crystal's structure and ground state.", "The magnetic order is undecided, since the lowest states are too close to rank with confidence. DFT often gives a metal weak moments that the real one lacks, so this one's may not be real."]}, "run_times": {"this_property": ["r²SCAN relaxation in a fixed cell, 7 runs (8 atoms, 768 k-points, spin-polarised): from 8 s (1 step) to 25 s (3 steps) on 16 vCPUs, summing to 98 s."]}}